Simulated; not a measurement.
{"formula": "SrPb4Se5", "space_group": "Immm", "property": "refractive index and optical absorption", "method": {"name": "r²SCAN with spin–orbit coupling, by independent particles, with the shift that would give HSE06's gap without the coupling, and without excitons, local fields or phonons", "program": "dft", "known_error": "In our tests it missed 15 measured gaps of compounds of Tl, Pb or Bi by 0.4 eV on average, mostly too low, and eight refractive indices were 4% too high."}, "notes": ["Each transition is smeared by 0.1 eV, which limits how well an onset is placed.", "The remaining notes are on the crystal's structure and ground state.", "Without spin–orbit coupling, the gap in r²SCAN+rVV10 of a compound of Pb, Bi or Po can be far wider than the real one, as it is in PbTe and Bi₂Te₃.", "With spin–orbit coupling a gap in r²SCAN+rVV10 is usually too narrow, so it needn't be nearer the real one than the gap without."], "structure": {"cell": {"a": 4.364, "b": 6.16, "c": 21.807}, "sites": [["Sr", "2a", 0, 0, 0], ["Pb", "4i", 0, 0, 0.2006], ["Pb", "4i", 0, 0, 0.3996], ["Se", "2d", 0.5, 0, 0.5], ["Se", "4j", 0.5, 0, 0.1008], ["Se", "4j", 0.5, 0, 0.3005]], "relaxed_in": "r²SCAN+rVV10", "starting_structure": "a calculated one from the Alexandria database"}, "values": {"refractive_index_at_long_wavelengths": 3.93, "electronic_permittivity": 15.5, "refractive_index_at_589_nm": 4.63, "refractive_index_at_589_nm_by_polarisation": {"along a": 4.83, "along b": 4.33, "along c": 4.84}, "birefringence_at_long_wavelengths": 0.369, "birefringence_at_589_nm": 0.515, "abbe_number": null, "onset_of_direct_absorption_at_1_per_μm_eV": 0.8, "onset_above_band_gap_eV": 0.11, "onset_of_direct_absorption_at_10_per_μm_eV": 1.58, "direct_absorption_at_589_nm_per_μm": 37, "efficiency_of_an_ideal_solar_cell_0.5_μm_thick_by_direct_absorption_percent": 21.2}, "ground_state": {"method": "r²SCAN+rVV10", "program": "dft", "energy_above_hull_meV_per_atom": 6, "magnetic_order": "none"}, "notes_on_the_results": {"notes": ["Every transition is moved up by 0.15 eV, which without the coupling would make the least direct gap 1.35 eV, as in HSE06. The coupling narrows r²SCAN's least direct gap by 0.67 eV, to 0.53 eV, which the shift makes 0.69 eV. It narrows r²SCAN's band gap by 0.66 eV, and the same change turns the 1.35 eV in HSE06 into 0.69 eV.", "Some polarisation reaches 1 per μm at 0.76 eV, and at 0.96 eV all of them do, a spread of 0.20 eV. By axis, it is first reached at 0.80 eV along a, 0.76 eV along b and 0.96 eV along c.", "Up to 8 eV, the mean ε₂, smoothed by 0.1 eV, has a peak of 24 at 2.8 eV.", "Light of 589 nm lies above the direct gap, so the index there is the real part of a complex one, which we haven't tested and which can change fast with the wavelength. The mean index doesn't rise from 656 nm to 486, where it is 4.70 and 4.67, so it has no Abbe number.", "Sunlight (AM1.5G) offers 60.9 mA/cm² above the band gap of 0.69 eV, of which a film 500 nm thick on a mirror, with no reflection at its front, absorbs 56.1. With only the radiative loss of a perfect absorber with that gap, a film's efficiency would be 21.2%.", "Without the coupling, by the same functional and shift, absorption would reach 1 per μm at 1.50 eV, which is 0.15 eV above its band gap of 1.35 eV; the spread between polarisations would be 0.27 eV; at 589 nm the absorption would be 9.9 per μm and the index 4.61; a film's efficiency would be 29.3%."]}, "run_times": {"this_property": ["r²SCAN single point, 2 runs (10 atoms): 9 s (36 k-points) and 22 s (200 k-points) on 4 vCPUs (Intel Xeon).", "r²SCAN single point with band energies, 4 runs (10 atoms, 36 k-points): from 17 s (bands at 10 k-points) to 26 s (bands at 28 k-points) on 4 vCPUs (Intel Xeon), summing to 89 s.", "HSE06 single point with band energies (10 atoms, 64 k-points, bands at 7 k-points): 30 s on 16 vCPUs (Intel Xeon).", "r²SCAN+SOC single point with band energies (10 atoms, 36 k-points, with a search for the band edges over many further k-points): 19 s on 16 vCPUs (Intel Xeon).", "r²SCAN+SOC single point with independent-particle optics (10 atoms, 100 k-points, 2,700-point k-mesh for the optics, 260 bands): 5.9 min on 16 vCPUs (AMD EPYC).", "r²SCAN single point with independent-particle optics (10 atoms, 100 k-points, 2,700-point k-mesh for the optics, 130 bands): 86 s on 16 vCPUs (Intel Xeon).", "r²SCAN single point with independent-particle optics (10 atoms, 64 k-points, 130 bands, k·p interpolation between the k-points): 81 s on 4 vCPUs (Intel Xeon).", "Together these used 2.4 vCPU-hours."]}}